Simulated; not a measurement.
{"formula": "Cu2NiSiO5", "space_group": "C2/m", "property": "dielectric response", "method": {"name": "r²SCAN+U (U = 2.4 eV on Ni) finite displacements for the vibrations and the Born charges, by forces and Berry phases, and HSE06 perturbation theory for the electronic permittivity, at 0 K, in its magnetic order and averaged over that order's domains", "program": "dft", "known_error": "In our tests of this method on magnetic insulators in which HSE06 gave a value, most of them with a U, the electronic permittivity was typically 5% from the measured one (12 crystals, whose mean errors reached 10%), and the static one typically 7% (15, many measured at room temperature, whose mean errors reached 21%)."}, "notes": ["Perturbation theory here doesn't take r²SCAN with spin, so the electronic permittivity is HSE06's, on the same structure.", "The indices and the reflectance, at normal incidence, hold well below the gap and above the vibrations, and the polarisability is by Clausius and Mossotti's relation. A single permittivity is a mean over directions, and the single index and the reflectance follow from the mean electronic permittivity. The principal indices are listed lowest first, and the birefringence is their spread.", "Tensors have x along a and y in the plane of a and b, and a Born tensor is that of the atom at its site's listed position, with a row for each direction of the field. An element's sites are numbered in the structure's order.", "The listed frequencies are harmonic, at Γ and transverse, with each degenerate set given once. Stability away from Γ wasn't calculated.", "The remaining notes are on the crystal's structure and ground state.", "r²SCAN binds monovalent Cu in oxides too weakly against divalent Cu and the metal, by about 0.1 eV for each Cu atom in our test against measurement. So it makes Cu₂O unstable against CuO and Cu, though the real one is stable.", "r²SCAN+U can choose the wrong magnetic order, or give one to a crystal that really has none."], "caution": "Some of these results are doubtful; see the notes after them.", "values": {"static_permittivity": 7.73, "electronic_permittivity": 3.63, "ionic_permittivity": 4.11, "refractive_index": 1.9, "principal_refractive_indices": [1.863, 1.904, 1.945], "birefringence": 0.082, "reflectance_below_the_gap": 0.097, "electronic_polarisability_Å3_per_formula_unit": 11.3, "static_permittivity_tensor": [[7.38, 0, 0.68], [0, 8.63, 0], [0.68, 0, 7.18]], "electronic_permittivity_tensor": [[3.63, 0, -0.16], [0, 3.63, 0], [-0.16, 0, 3.62]], "born_charges_e": [{"site": "Cu1", "mean": 1.75, "tensor": [[1.41, 0.95, -0.7], [0.94, 1.99, 0.22], [-0.63, 0.29, 1.84]]}, {"site": "Cu2", "mean": 2.1, "tensor": [[2.18, 0, -0.16], [0, 1.84, 0], [0.01, 0, 2.29]]}, {"site": "Ni", "mean": 2.1, "tensor": [[2.19, 0, 0.18], [0, 2.22, 0], [0.27, 0, 1.89]]}, {"site": "Si", "mean": 3.34, "tensor": [[3.35, 0, -0.07], [0, 3.55, 0], [-0.33, 0, 3.14]]}, {"site": "O1", "mean": -1.94, "tensor": [[-1.68, 0, 0.22], [0, -1.61, 0], [0.05, 0, -2.51]]}, {"site": "O2", "mean": -1.57, "tensor": [[-1.7, 0, 0.06], [0, -1.85, 0], [-0.08, 0, -1.16]]}, {"site": "O3", "mean": -1.86, "tensor": [[-2.44, 0, 0.29], [0, -1.75, 0], [0.37, 0, -1.38]]}, {"site": "O4", "mean": -1.97, "tensor": [[-1.66, 0, 0.09], [0.11, -2.19, -0.45], [0.17, -0.64, -2.05]]}], "infrared_active_frequencies_cm-1": [107, 119, 128, 146, 157, 177, 210, 233, 256, 259, 291, 300, 313, 366, 380, 461, 473, 481, 517, 528, 530, 573, 606, 836, 854, 869, 946], "permittivity_that_each_adds": [0.49, 0.1, 0.02, 0.19, 0.03, 0.01, 0.1, 0.02, 0.06, 0.59, 0.22, 0.35, 0.15, 0.08, 0.19, 0.14, 0.14, 0.07, 0.13, 0.1, 0.04, 0.16, 0.17, 0.08, 0.13, 0.17, 0.16], "other_optical_frequencies_cm-1": [108, 150, 167, 176, 196, 231, 242, 251, 286, 289, 316, 321, 390, 429, 471, 496, 518, 559, 586, 622, 836, 850, 882, 971], "highest_polar_longitudinal_frequency_cm-1": 1017}, "structure": {"cell": {"a": 9.343, "b": 6.249, "c": 7.91, "beta": 118.78}, "sites": [["Cu", "4e", 0.25, 0.25, 0], ["Cu", "4i", 0.1122, 0, 0.1997], ["Ni", "4h", 0, 0.2624, 0.5], ["Si", "4i", 0.2719, 0, 0.648], ["O", "4i", 0.1048, 0, 0.4335], ["O", "4i", 0.1288, 0, 0.9702], ["O", "4i", 0.4353, 0, 0.6276], ["O", "8j", 0.2433, 0.2174, 0.7447]], "relaxed_in": "r²SCAN+U (U = 2.4 eV on Ni)", "starting_structure": "a calculated one from the Open Quantum Materials Database"}, "ground_state": {"method": "r²SCAN+U", "program": "dft", "energy_above_hull_meV_per_atom": 42, "magnetic_order": "antiferromagnetic"}, "notes_on_the_results": {"notes": ["Of the 4.11 that the ions add to the mean permittivity, 0.59 comes from the vibration at 259 cm⁻¹ (kinetic energy 46% O, 36% Ni and 11% Si), 0.49 from that at 107 cm⁻¹ (83% Cu) and 0.35 from that at 300 cm⁻¹ (72% O). The polar vibrations' mean frequency, weighted by what each adds and taken over inverse squares, is 216 cm⁻¹.", "The lowest optical vibration's kinetic energy is 83% Cu, and the highest one's 59% O and 41% Si.", "Where the gap without exact exchange is narrow or closed, as it is here, HSE06's electronic permittivity can be far off.", "The structure's symmetry forbids piezoelectricity.", "For comparison, the crystal was relaxed again and calculated wholly in PBEsol, with a U of 7 eV on Cu and 6.2 eV on Ni. Its volume there is 0.4% larger. That gives a mean electronic permittivity of 4.50 and a static one of 8.26, with the lowest vibration at 113 cm⁻¹. That relaxation, and any run in PBEsol with phonons or Berry phases, count in this record's times, but not in its values.", "The remaining notes are on the crystal's structure and ground state.", "In its magnetic order, a distortion shifts atoms by up to 0.02 Å, which is averaged out in the structure that is given.", "The crystal has moments on Cu, which has no U, and in our tests on such compounds the gap in r²SCAN+U was typically a third of HSE06's."]}, "run_times": {"this_property": ["r²SCAN+U finite-difference Γ-point phonons with their ground state (36 atoms, 60 k-points, spin-polarised): 3.4 h on 16 vCPUs (AMD EPYC).", "r²SCAN+U single point with Berry-phase polarisation, 55 runs (36 atoms, 150 k-points, spin-polarised): 6.6 to 20 min each on 16 vCPUs (AMD EPYC), summing to 11 h.", "HSE06 single point (36 atoms, 24 k-points, spin-polarised): 2.2 min on 16 vCPUs (AMD EPYC).", "HSE06 DFPT permittivity and Born charges with their ground state (36 atoms, 24 k-points, spin-polarised): 83 min on 32 vCPUs (AMD EPYC).", "PBEsol+U single point, 2 runs (36 atoms, 24 k-points, spin-polarised): 30 to 44 s each on 4 vCPUs (AMD EPYC).", "PBEsol+U single point (36 atoms, 100 k-points, spin-polarised): 44 s on 16 vCPUs (AMD EPYC).", "PBEsol+U search for the lowest filling of the orbitals (36 atoms, 8 k-points, spin-polarised, light settings): 49 s on 4 vCPUs (AMD EPYC).", "PBEsol+U relaxation (36 atoms, 24 k-points, spin-polarised, 5 steps): 26 s on 16 vCPUs (AMD EPYC).", "PBEsol+U single point with band energies, 3 runs (36 atoms, 100 k-points, spin-polarised): from 83 s (bands at 27 k-points) to 5.6 min (bands at 72 k-points) on 16 vCPUs, summing to 8.8 min.", "PBEsol+U DFPT Γ-point phonons, permittivity and Born charges with their ground state (36 atoms, 36 k-points, 96-point k-mesh for the field's response in a reduced basis, spin-polarised): 3.5 h on 16 vCPUs (AMD EPYC).", "Together these used 335 vCPU-hours."]}}